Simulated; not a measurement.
{"formula": "UPu2F8", "space_group": "C2/m", "property": "band gap", "method": {"name": "HSE06, without phonons or spin–orbit coupling", "program": "dft", "known_error": "In our tests HSE06 left no gap in two magnets that are measured to have one of about 1 eV or more."}, "notes": ["The calculation keeps the crystal's symmetry, so it could miss a gap that needs orbitals or charges to order, or atoms to pair.", "The remaining notes are on the crystal's structure and ground state.", "A partly filled 5f shell has several states in r²SCAN, and a calculation can end in one that is up to 0.1 eV per atom above the lowest, with another gap and another ranking of the magnetic orders. In our tests, r²SCAN's volumes for metals with moments on plutonium ran from 6% too small to 10% too large.", "The ground state's moments on uranium and plutonium are the spins alone, without the orbital moments that spin–orbit coupling brings. The real moments on uranium and plutonium, and their order, may be quite different, and in many such metals they vanish.", "r²SCAN+U can choose the wrong magnetic order, or give one to a crystal that really has none."], "caution": "The crystal's structure or ground state is in some doubt; see the notes after the results.", "values": {"band_gap_eV": 0.0, "sizes_of_the_largest_moments_within_atomic_spheres_μB": {"Pu": 4.76, "U": 2.47}}, "structure": {"cell": {"a": 13.588, "b": 4.139, "c": 7.243, "beta": 100.47}, "sites": [["U", "2a", 0, 0, 0], ["Pu", "4i", 0.24, 0, 0.7398], ["F", "4i", 0.0681, 0, 0.7316], ["F", "4i", 0.1939, 0, 0.0677], ["F", "4i", 0.2931, 0, 0.4331], ["F", "4i", 0.4218, 0, 0.8612]], "relaxed_in": "r²SCAN+U (U = 1 eV on uranium)", "starting_structure": "a calculated one from the Alexandria database"}, "ground_state": {"method": "r²SCAN+U", "program": "dft", "energy_above_hull_meV_per_atom": 127, "band_gap_eV": 0.0, "band_gap_with_spin_orbit_eV": 0.0, "magnetic_order": "antiferromagnetic", "kind_of_order_is_decided_in_this_method": false}, "notes_on_the_results": {"notes": ["The remaining notes are on the crystal's structure and ground state.", "The lowest calculated mixture of competing phases rests on the fitted energy of U, with which that metal's compounds can be off by 1 eV for each of its atoms. Alloys and other metal-rich compounds of U are left out in r²SCAN+U, and one of them might lower the mixture.", "The magnetic order is undecided, since the lowest states are too close to rank with confidence.", "The ground state's Fermi level lies less than 0.1 eV above a gap of about 0.4 eV, with 2 electrons between them for every 22 atoms, and less than 0.1 eV below a gap of about 0.4 eV, with 2 holes between them for every 22 atoms. DFT can miss strong correlation in the 5f bands of plutonium, so the real states at the Fermi level may be quite different.", "The crystal comes out as a metal with its U, which suits insulators: a U favours moments, and an order of charges or orbitals that would open a gap can be missed."]}, "run_times": {"this_property": ["HSE06 single point with band energies, 2 runs (22 atoms, 40 k-points, bands at 7 k-points, spin-polarised): 22 min each on 32 vCPUs (Intel Xeon).", "PBEsol+U single point, 3 runs (22 atoms, 12 k-points, spin-polarised): 26 s to 5.5 min each on 4 vCPUs (Intel Xeon), summing to 7.3 min.", "PBEsol+U search for the lowest filling of the orbitals (22 atoms, 12 k-points, spin-polarised, light settings): 6.7 min on 4 vCPUs (Intel Xeon).", "Together these used 24 vCPU-hours."]}}